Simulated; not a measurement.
{"formula": "Na3PaSn2Te6", "space_group": "C2/m", "property": "orbital make-up of the electronic states", "method": {"name": "r²SCAN+rVV10, with Löwdin's projections of the states", "program": "our DFT code", "known_error": "In our tests on 61 crystals, our DFT code and VASP agreed within 0.05 eV on a centre and 1 point on a share nine times in ten, but another choice of orbitals often changes a share by 10 to 60% of itself, and typically moves a centre by 0.1 eV, or by 0.3 for an early metal's d and 0.7 for a metal's p."}, "notes": ["Our DFT code projects the states on free atoms' orbitals, made orthogonal by Löwdin's method, and our own script averages over energy, so counts and shares are approximate.", "A shell's centre is the mean energy of the middle 80% of its filled states, over all its element's atoms, and its marks are the means around their 10% and 90% points. Its count includes its share of the bonds, so a formally empty shell has one too.", "Energies are from the valence-band top, and states are counted down to −12 eV, or −17 for Pa 6d, Sn 5s, Sn 5p, Te 5s and Te 5p. A shell may have gaps between its marks, so its centre is a mean and needn't be a level. Weight in a distant band can pull a mark far out, and the centre too.", "In reality the 5f states of Pa are much changed by spin–orbit coupling and by correlation, which are left out, so their figures are only a rough guide.", "The shares of the highest filled and the lowest empty state are means over any states that are degenerate with them. Those within 0.3 eV can differ, since a flatter band nearby can outweigh that state.", "The rest of the states lies in shells that aren't named, such as most elements' outer s, or in no orbital, as between the atoms. Most metals' empty p shells aren't projected on, so their neighbours' counts and shares take in part of that weight.", "The d shell of Pa is wide enough to take in part of the neighbours' states, so its weight in the filled states can be too high.", "These states are calculated without spin–orbit coupling, which would split Sn 5p and Te 5p.", "The remaining notes are on the crystal's structure and ground state.", "Few compounds of Pa have been made, so a missing competing phase is likelier than usual.", "Without spin–orbit coupling, a narrow gap in r²SCAN+rVV10 of a compound of Sb, Te, Hg or Tl can be too wide as well as too narrow.", "With spin–orbit coupling a gap in r²SCAN+rVV10 is usually too narrow, so it needn't be nearer the real one than the gap without."], "structure": {"cell": {"a": 7.821, "b": 13.558, "c": 7.687, "beta": 109.9}, "sites": [["Na", "2a", 0, 0, 0], ["Na", "4g", 0, 0.3266, 0], ["Pa", "2d", 0, 0.5, 0.5], ["Sn", "4h", 0, 0.1652, 0.5], ["Te", "4i", 0.2594, 0, 0.7343], ["Te", "8j", 0.2376, 0.3402, 0.7341]], "relaxed_in": "r²SCAN+rVV10", "starting_structure": "a calculated one from the Alexandria database"}, "values": {"filled_shells": {"Pa 6d": {"electrons_per_atom": 2.9, "centre_eV": null, "lower_mark_eV": null, "upper_mark_eV": -0.9}, "Pa 5f": {"electrons_per_atom": 1.7, "centre_eV": -1.19, "lower_mark_eV": -2.7, "upper_mark_eV": -0.3}, "Sn 5s": {"electrons_per_atom": 1.9, "centre_eV": -5.56, "lower_mark_eV": -8.9, "upper_mark_eV": -0.5}, "Sn 5p": {"electrons_per_atom": 1.9, "centre_eV": null, "lower_mark_eV": null, "upper_mark_eV": -1.8}, "Te 5s": {"electrons_per_atom": 1.7, "centre_eV": -10.69, "lower_mark_eV": -11.3, "upper_mark_eV": -8.7}, "Te 5p": {"electrons_per_atom": 4.5, "centre_eV": -2.13, "lower_mark_eV": -3.9, "upper_mark_eV": -0.9}}, "shares_within_0.3_eV_of_the_valence_band_top_percent": {"Te 5p": 52, "Sn 5s": 21, "Pa 5f": 19, "Pa 6d": 4, "Sn 5p": 1, "Te 5s": 1, "the rest": 2}, "shares_within_0.3_eV_of_the_conduction_band_bottom_percent": {"Pa 5f": 92, "Te 5p": 4, "Sn 5p": 2, "the rest": 1}, "shares_of_the_highest_filled_state_percent": {"Te 5p": 47, "Pa 5f": 31, "Sn 5s": 20, "the rest": 2}, "shares_of_the_lowest_empty_state_percent": {"Pa 5f": 97, "Sn 5p": 2, "the rest": 1}}, "ground_state": {"method": "r²SCAN+rVV10", "program": "our DFT code", "energy_above_hull_meV_per_atom": 0, "magnetic_order": "none"}, "notes_on_the_results": {"notes": ["Part of Pa 6d lies far down, among the s bands, which pull its lower mark down to −10.7 eV, and can pull its centre too, which comes out at −3.44 eV, so neither is given as a value.", "Part of Sn 5p lies far down, among the s bands, which pull its lower mark down to −10.4 eV, and can pull its centre too, which comes out at −3.72 eV, so neither is given as a value."]}, "run_times": {"this_property": ["Our DFT code, r²SCAN+rVV10 single point with density of states (12 atoms, 100 k-points, 648-point k-mesh for the density of states): 73 s on 16 vCPUs (Intel Xeon)."]}}